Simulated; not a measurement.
{"formula": "C6H3KN8O9", "space_group": "P-1", "property": "refractive index and optical absorption", "method": {"name": "r²SCAN+rVV10 by independent particles, moved to HSE06's gap, without excitons, local fields, phonons or spin–orbit coupling", "program": "dft", "known_error": "In our tests on 54 crystals with direct gaps over 1.2 eV, it missed the refractive index measured below the gap by 3% on average, while Abbe numbers were about a quarter too high, and absorption near the edge was often only half the measured."}, "notes": ["Local fields, which are strong in a molecule or a molecular ion, would lower the index most along its bonds, and can halve the birefringence, though they hardly changed a carbonate's.", "The onsets share the error of HSE06's gap. In our tests on 150 semiconductors to which it gave 1 to 4 eV, HSE06 missed the measured gap by 0.3 eV on average, and was up to about 1 eV too narrow in ionic ones.", "Coordinates of k are in the reciprocal axes of the conventional cell.", "The remaining notes are on the crystal's structure and ground state.", "The gap in r²SCAN+rVV10 is typically 20 to 30% too narrow, by our tests."], "caution": "The crystal's structure or ground state is in some doubt; see the notes after the results.", "structure": {"cell": {"a": 7.259, "b": 8.772, "c": 10.548, "alpha": 107.11, "beta": 93.77, "gamma": 109.57}, "sites": [["K", "2i", 0.0217, 0.2637, 0.431], ["C", "2i", 0.0436, 0.222, 0.9501], ["C", "2i", 0.1156, 0.2225, 0.0772], ["C", "2i", 0.1619, 0.8307, 0.058], ["C", "2i", 0.3243, 0.8588, 0.1601], ["C", "2i", 0.3371, 0.7766, 0.254], ["C", "2i", 0.4702, 0.1282, 0.6703], ["O", "2i", 0.0709, 0.1851, 0.7315], ["O", "2i", 0.0541, 0.54, 0.1723], ["O", "2i", 0.1966, 0.6157, 0.3807], ["O", "2i", 0.2234, 0.0341, 0.4884], ["O", "2i", 0.2188, 0.5764, 0.6485], ["O", "2i", 0.3148, 0.3835, 0.887], ["O", "2i", 0.3465, 0.3002, 0.2646], ["O", "2i", 0.4096, 0.3051, 0.5661], ["O", "2i", 0.4393, 0.2561, 0.0693], ["N", "2i", 0.0308, 0.8287, 0.8584], ["N", "2i", 0.152, 0.2671, 0.8497], ["N", "2i", 0.1952, 0.8585, 0.9404], ["N", "2i", 0.1884, 0.6364, 0.2707], ["N", "2i", 0.3153, 0.263, 0.1412], ["N", "2i", 0.3625, 0.1582, 0.5675], ["N", "2i", 0.3752, 1.0035, 0.7166], ["N", "2i", 0.5003, 0.0108, 0.8197], ["H", "2i", 0.1792, 0.5541, 0.729], ["H", "2i", 0.3314, 0.9029, 0.9089], ["H", "2i", 0.3627, 0.6185, 0.6668]], "relaxed_in": "r²SCAN+rVV10", "starting_structure": "a measured one from the Crystallography Open Database"}, "values": {"refractive_index_at_long_wavelengths": 1.87, "electronic_permittivity": 3.49, "refractive_index_at_589_nm": 1.97, "refractive_index_at_589_nm_by_polarisation": {"at 37° from b": 1.64, "at 45° from c": 2.04, "at 49° from a": 2.18}, "birefringence_at_long_wavelengths": 0.452, "birefringence_at_589_nm": 0.54, "abbe_number": 9.8, "onset_of_direct_absorption_at_1_per_μm_eV": 3.13, "onset_above_band_gap_eV": 0.07, "onset_of_direct_absorption_at_10_per_μm_eV": 3.2, "direct_absorption_at_589_nm_per_μm": 0, "efficiency_of_an_ideal_solar_cell_0.5_μm_thick_by_direct_absorption_percent": 3.3}, "ground_state": {"method": "r²SCAN+rVV10", "program": "dft", "energy_above_hull_meV_per_atom": 666, "magnetic_order": "none"}, "notes_on_the_results": {"notes": ["Every transition is moved up by 0.85 eV, which makes the least direct gap 3.08 eV, as in HSE06. The band gap in HSE06 is 3.06 eV, and without phonons nothing is absorbed between the two.", "The transition across r²SCAN+rVV10's least direct gap, at the zone-boundary point k = (0.5, 0, −0.5), is forbidden or nearly so: its Kane energy 2|p|²/m is under 0.01 eV. The first transition at that point whose mean Kane energy is 1 eV or more lies 2.31 eV higher.", "Some polarisation reaches 1 per μm at 3.11 eV, and at 3.47 eV all of them do, a spread of 0.36 eV. The first polarisation lies at 26° from a and the last at 42° from b, 86° apart.", "Up to 10 eV, the mean ε₂, smoothed by 0.1 eV, has peaks of 2.8 at 3.8 eV, 5.9 at 5.7 eV, 0.95 at 7.3 eV and 1.1 at 7.7 eV.", "Sunlight (AM1.5G) offers 1.6 mA/cm² above the band gap of 3.06 eV, of which a film 500 nm thick on a mirror, with no reflection at its front, absorbs 1.3. With only the radiative loss of a perfect absorber with that gap, a film's efficiency would be 3.3%.", "The remaining notes are on the crystal's structure and ground state.", "Its volume ends 7% smaller than in the measured structure from which it began."]}, "run_times": {"this_property": ["HSE06 single point with band energies (54 atoms, 20 k-points, bands at 6 k-points): 42 s on 32 vCPUs (AMD EPYC).", "r²SCAN+rVV10 single point with independent-particle optics (54 atoms, 36 k-points, 269 bands, k·p interpolation between the k-points): 79 s on 16 vCPUs (AMD EPYC).", "r²SCAN+rVV10 single point with independent-particle optics (54 atoms, 36 k-points, 1 k-point for the optics, 72 empty bands): 42 s on 16 vCPUs (AMD EPYC).", "Together these used 55 vCPU-minutes."]}}